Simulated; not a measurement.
{"formula": "V3Cr3B8", "space_group": "Pmm2", "property": "orbital make-up of the electronic states", "method": {"name": "r²SCAN, with Löwdin's projections of the states", "program": "our DFT code", "known_error": "In our tests on 61 crystals, our DFT code and VASP agreed within 0.05 eV on a centre and 1 point on a share nine times in ten, but another choice of orbitals often changes a share by 10 to 60% of itself, and typically moves a centre by 0.1 eV, or by 0.3 for an early metal's d and 0.7 for a metal's p."}, "notes": ["Our DFT code projects the states on free atoms' orbitals, made orthogonal by Löwdin's method, and our own script averages over energy, so counts and shares are approximate.", "A shell's centre is the mean energy of the middle 80% of its filled states, over all its element's atoms, and its marks are the means around their 10% and 90% points. Its count includes its share of the bonds, so a formally empty shell has one too.", "Energies are from the Fermi level, and states are counted down to −17 eV. A shell may have gaps between its marks, so its centre is a mean and needn't be a level. Weight in a distant band can pull a mark far out, and the centre too.", "Densities of states are of both spins, and are converged to about 5%, except beside narrow peaks and in dips. Those at the Fermi level are averaged over about 0.1 eV, so beside a steep edge they take in its tail.", "The rest of the states lies in shells that aren't named, such as most elements' outer s, or in no orbital, as between the atoms. Most metals' empty p shells aren't projected on, so their neighbours' counts and shares take in part of that weight.", "The remaining notes are on the crystal's structure and ground state.", "r²SCAN puts the magnetic metals Cr, Fe and Co too low in energy beside many of their compounds, so one that has been made can seem unstable, most of all where that element is among its competing phases.", "r²SCAN can give a metal moments that are too large, or that the real one lacks, and can choose the wrong order."], "structure": {"cell": {"a": 2.952, "b": 2.983, "c": 13.01}, "sites": [["V", "1a", 0, 0, 0], ["V", "1b", 0, 0.5, 0.3111], ["V", "1c", 0.5, 0, 0.8103], ["Cr", "1a", 0, 0, 0.625], ["Cr", "1d", 0.5, 0.5, 0.1233], ["Cr", "1d", 0.5, 0.5, 0.497], ["B", "1a", 0, 0, 0.1736], ["B", "1a", 0, 0, 0.4511], ["B", "1b", 0, 0.5, 0.7432], ["B", "1b", 0, 0.5, 0.8761], ["B", "1c", 0.5, 0, 0.2452], ["B", "1c", 0.5, 0, 0.3782], ["B", "1d", 0.5, 0.5, 0.6702], ["B", "1d", 0.5, 0.5, 0.9483]], "relaxed_in": "r²SCAN", "starting_structure": "a calculated one from the Materials Project"}, "values": {"filled_shells": {"V 3d": {"electrons_per_atom": 3.9, "centre_eV": -3.15, "lower_mark_eV": -7.5, "upper_mark_eV": -0.5}, "Cr 3d": {"electrons_per_atom": 5.1, "centre_eV": -2.75, "lower_mark_eV": -6.3, "upper_mark_eV": -0.4}, "B 2p": {"electrons_per_atom": 2.6, "centre_eV": -5.6, "lower_mark_eV": -10.3, "upper_mark_eV": -2.8}}, "states_at_the_fermi_level_per_eV_per_atom": 0.37, "mean_states_per_eV_per_atom_in_ranges_from_the_fermi_level": {"−1.5 to 0 eV": 0.35, "−0.3 to 0 eV": 0.49, "0 to 0.3 eV": 0.38, "0 to 1.5 eV": 0.63}, "shares_at_the_fermi_level_percent": {"Cr 3d": 51, "V 3d": 38, "B 2p": 9, "the rest": 2}, "states_at_the_fermi_level_per_eV_per_atom_of_its_element": {"V 3d": 0.66, "Cr 3d": 0.9, "B 2p": 0.061}}, "ground_state": {"method": "r²SCAN", "program": "our DFT code", "energy_above_hull_meV_per_atom": 4, "magnetic_order": "antiferromagnetic"}, "notes_on_the_results": {"notes": ["Within 1.5 eV of the Fermi level the density of states, per eV and atom and averaged over about 0.1 eV, is highest (0.91) at +1.00 eV. Within 1.5 eV of the Fermi level it is lowest (0.16) at −1.00 eV."]}, "run_times": {"this_property": ["Our DFT code, r²SCAN single point with density of states (28 atoms, 243 k-points, 1,280-point k-mesh for the density of states, spin-polarised): 3.8 min on 16 vCPUs (AMD EPYC)."]}}